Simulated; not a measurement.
{"formula": "Na2Pb3UTe6", "space_group": "C2/m", "property": "Bader charges", "method": {"name": "r²SCAN+rVV10, with Bader's analysis of the density", "program": "our DFT code", "known_error": "In our tests on over 100 crystals, our DFT code's and VASP's mean charges of an element differed by 0.01 e in the median, and by about 0.3 e at most, in perchlorates, where our DFT code's match a calculation with all the electrons."}, "notes": ["A Bader charge is not an oxidation state: in a salt it's usually smaller, and in an alloy it also counts how the atoms share the space.", "Our own script averages the atoms' charges, and gives any maximum of the density on a bond between two like atoms of a non-metal or metalloid to those atoms.", "The values leave out spin–orbit coupling.", "The remaining notes are on the crystal's structure and ground state.", "A partly filled 5f shell has several states in r²SCAN, and a calculation can end in one that is up to 0.1 eV per atom above the lowest, with another gap and another ranking of the magnetic orders.", "The ground state's moments on uranium are the spins alone, without the orbital moments that spin–orbit coupling brings. The real moments on uranium, and their order, may be quite different, or they may vanish.", "With moments on an open 5f shell, the gap in r²SCAN+rVV10 was typically one to two thirds of HSE06's in our tests, both without spin–orbit coupling, which may narrow them.", "r²SCAN+rVV10 can choose the wrong magnetic order, or give one to a crystal that really has none."], "caution": "The crystal's structure or ground state is in some doubt; see the notes after the results.", "values": {"mean_charges_e": {"Na": 0.85, "Pb": 0.8, "U": 1.77, "Te": -0.98}, "mean_basin_volumes_Å3": {"Na": 10.1, "Pb": 27.6, "U": 23.4, "Te": 45.2}}, "structure": {"cell": {"a": 7.847, "b": 13.521, "c": 7.936, "beta": 109.09}, "sites": [["Na", "4g", 0, 0.1672, 0], ["Pb", "2c", 0, 0, 0.5], ["Pb", "4h", 0, 0.3364, 0.5], ["U", "2b", 0, 0.5, 0], ["Te", "4i", 0.261, 0, 0.2479], ["Te", "8j", 0.2388, 0.3409, 0.2373]], "relaxed_in": "r²SCAN+rVV10", "starting_structure": "a calculated one from the Alexandria database"}, "ground_state": {"method": "r²SCAN+rVV10", "program": "our DFT code", "energy_above_hull_meV_per_atom": 13, "magnetic_order": "antiferromagnetic"}, "notes_on_the_results": {"notes": ["The remaining notes are on the crystal's structure and ground state.", "The spins lie 7.8 Å or more apart and hardly couple, so they would be paramagnetic at all but the lowest temperatures.", "The ground state's band edges weren't searched for again with spin–orbit coupling, so its gap with that may be too wide."]}, "run_times": {"this_property": ["Our DFT code, r²SCAN+rVV10 single point with Bader charges (24 atoms, 72 k-points, spin-polarised): 14 min on 16 vCPUs (AMD EPYC)."]}}